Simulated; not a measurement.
{"formula": "Ca2MgAu7", "space_group": "P-4m2", "property": "electric field gradients and quadrupole couplings", "method": {"name": "r²SCAN", "program": "dft", "known_error": "These runs use's own PAW data, which differ from the ground state's."}, "notes": ["The gradients are for atoms at rest. Vzz is the tensor's principal value of largest size. A coupling is the size of eQVzz/h, for the isotope's tabulated quadrupole moment Q (Stone, IAEA, INDC(NDS)-0833, 2021). A site's number counts its element's sites in the structure's order.", "Spin–orbit coupling is left out, which can move the gradients at and beside Au. In our tests it moved some heavy elements' by next to nothing, and Bi's in Bi₂Se₃ by over half."], "caution": "Some of these results are doubtful; see the notes after them.", "structure": {"cell": {"a": 3.972, "c": 13.448}, "sites": [["Ca", "2g", 0, 0.5, 0.2568], ["Mg", "1a", 0, 0, 0], ["Au", "1b", 0.5, 0.5, 0], ["Au", "1c", 0.5, 0.5, 0.5], ["Au", "1d", 0, 0, 0.5], ["Au", "2g", 0, 0.5, 0.6512], ["Au", "2g", 0, 0.5, 0.8516]], "relaxed_in": "r²SCAN", "starting_structure": "a calculated one from the Alexandria database"}, "values": {"sites": {"Ca": {"Vzz_1e21_V_per_m2": 2.57, "asymmetry": 0.1, "isotope": "43Ca", "quadrupole_coupling_size_MHz": 2.54, "highest_NQR_line_MHz": 0.543}, "Mg": {"Vzz_1e21_V_per_m2": 0.76, "asymmetry": 0.0, "isotope": "25Mg", "quadrupole_coupling_size_MHz": 3.66, "highest_NQR_line_MHz": 1.1}, "Au1": {"Vzz_1e21_V_per_m2": -9.44, "asymmetry": 0.0, "Vzz_axis": "along c", "isotope": "197Au", "quadrupole_coupling_size_MHz": 125, "highest_NQR_line_MHz": 62.4}, "Au2": {"Vzz_1e21_V_per_m2": 12.2, "asymmetry": 0.0, "Vzz_axis": "along c", "isotope": "197Au", "quadrupole_coupling_size_MHz": 161, "highest_NQR_line_MHz": 80.4}, "Au3": {"Vzz_1e21_V_per_m2": 12.5, "asymmetry": 0.0, "Vzz_axis": "along c", "isotope": "197Au", "quadrupole_coupling_size_MHz": 165, "highest_NQR_line_MHz": 82.7}, "Au4": {"Vzz_1e21_V_per_m2": -31.2, "asymmetry": 0.08, "Vzz_axis": "along c (towards a neighbouring Au)", "isotope": "197Au", "quadrupole_coupling_size_MHz": 413, "highest_NQR_line_MHz": 207}, "Au5": {"Vzz_1e21_V_per_m2": -35.2, "asymmetry": 0.71, "Vzz_axis": "along c (towards a neighbouring Au)", "isotope": "197Au", "quadrupole_coupling_size_MHz": 466, "highest_NQR_line_MHz": 252}}}, "ground_state": {"method": "r²SCAN", "program": "dft", "energy_above_hull_meV_per_atom": 66, "magnetic_order": "none"}, "notes_on_the_results": {"notes": ["By Löwdin's projections in the DFT code, Au3's d orbitals hold 9.76 electrons, and dxy + dx²−y² − (dxz + dyz)/2 − dz² is −0.02, with z along the axis of Vzz; Au4's d orbitals hold 9.73 electrons, and dxy + dx²−y² − (dxz + dyz)/2 − dz² is +0.03, with z along the axis of Vzz; Au5's d orbitals hold 9.76 electrons, and dxy + dx²−y² − (dxz + dyz)/2 − dz² is +0.03, with z along the axis of Vzz. These counts move charge from anions to cations, so they compare only between sites with like neighbours, and to about 0.03 electron. A positive imbalance makes Vzz more positive, but uneven p orbitals, which aren't counted, often outweigh it.", "The gradient at Au1, Au2, Au3, Au4 and Au5 is less sure than the known error says. Those of linear gold(I) were 11 to 38% too small, and those of square-planar gold(III) up to 1.9 mm/s off, most of all where the measured one is near zero.", "At Ca and Mg, a coarser mesh of k-points may change the gradient by up to a quarter, or by 0.04 × 10²¹ V/m² where it is small."]}, "run_times": {"this_property": ["r²SCAN single point with electric field gradients (10 atoms, 1,800 k-points): 4.8 min on 4 vCPUs (Intel Xeon).", "r²SCAN single point with electric field gradients on a coarser k-mesh as a check (10 atoms, 864 k-points): 60 s on 4 vCPUs (Intel Xeon).", "r²SCAN single point (10 atoms, 486 k-points): 49 s on 4 vCPUs (AMD EPYC).", "Together these used 26 vCPU-minutes."]}}